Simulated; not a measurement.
{"formula": "Zr4InC2Sb", "space_group": "P-6m2", "property": "relaxed structure and formation energy", "method": {"name": "r²SCAN", "program": "dft", "known_error": "On alloys and other crystals with few anions or none in our tests, it missed measured formation enthalpies by 0.05 eV per atom and volumes by 1.5% on average. Its competing phases and elements may have used any of our builds. Put on one zero, their energies agreed within 0.13 meV per atom in nine of ten, but about one magnetic run in fifty ended in another state."}, "notes": ["A learned potential took the relaxation's first steps, and DFT finished it. No distortion of lower symmetry was looked for, except any that an order of spins or orbitals brings, so the crystal may be unstable against one.", "The values with spin–orbit coupling rest on a further run, with no atom moved. All the others leave it out.", "The hull is built from a list of measured and predicted phases of these elements, in the same method. Most of those were relaxed by a learned potential and then loosely by DFT, which in a few left the potential's cell as it was.", "In our tests the cohesive energies of 22 transition metals missed by 0.4 eV per atom on average, and a compound carries its elements' errors in proportion.", "The states at the Fermi level are averaged over about 0.1 eV.", "A label such as Zr1 counts that element's sites, in the structure's order.", "Our list of phases has no other structure of this formula, so none was compared."], "values": {"formation_energy_eV_per_atom": -0.863, "energy_above_hull_meV_per_atom": 28, "cohesive_energy_eV_per_atom": 6.23, "band_gap_eV": 0.0, "states_at_fermi_level_per_eV_per_atom": 0.34, "unenhanced_sommerfeld_coefficient_mJ_per_K2_per_mol_of_atoms": 0.81, "density_g_per_cm3": 7.13, "volume_Å3_per_atom": 18.22, "magnetic_order": "none", "formation_energy_with_spin_orbit_eV_per_atom": -0.864, "band_gap_with_spin_orbit_eV": 0.0, "states_at_fermi_level_with_spin_orbit_per_eV_per_atom": 0.35, "dimensions_of_bonding": 3, "is_polar": false, "nearest_neighbours_Å": {"Zr–C": 2.31, "Zr–Sb": 3.03, "Zr–In": 3.18}, "neighbours": {"Zr1": "3 C at 2.32 Å, 3 Sb at 3.03 Å and 9 Zr (3 at 3.15 and 6 at 3.40 Å)", "Zr2": "3 C at 2.31 Å, 9 Zr (3 at 3.15 and 6 at 3.40 Å) and 3 In at 3.18 Å", "In": "6 Zr at 3.18 Å and 6 In at 3.40 Å [anticuboctahedron]", "C": "6 Zr (3 at 2.31 and 3 at 2.32 Å) [CZr₆ octahedron, angles 86 to 95°]", "Sb": "6 Zr at 3.03 Å and 6 Sb at 3.40 Å [anticuboctahedron]"}, "lowest_mixture_of_other_formulas": [{"formula": "Zr3InC2", "space_group": "P6_3/mmc", "share_of_atoms": 0.75, "formation_energy_eV_per_atom": -0.916, "structure_is_from": "Alexandria"}, {"formula": "ZrSb", "space_group": "Cmcm", "share_of_atoms": 0.25, "formation_energy_eV_per_atom": -0.814, "structure_is_from": "the Materials Project"}], "energy_above_that_mixture_meV_per_atom": 28}, "structure": {"cell": {"a": 3.4, "c": 14.556}, "sites": [["Zr", "2g", 0, 0, 0.341], ["Zr", "2h", "1/3", "2/3", 0.1719], ["In", "1a", 0, 0, 0], ["C", "2i", "2/3", "1/3", 0.2558], ["Sb", "1d", "1/3", "2/3", 0.5]], "relaxed_in": "r²SCAN", "before_relaxation": {"source": "a calculated one from the Open Quantum Materials Database", "space_group": "P-6m2", "cell": {"a": 3.404, "c": 14.637}, "sites": [["Zr", "2g", 0, 0, 0.3398], ["Zr", "2h", "1/3", "2/3", 0.1708], ["In", "1a", 0, 0, 0], ["C", "2i", "2/3", "1/3", 0.2541], ["Sb", "1d", "1/3", "2/3", 0.5]]}}, "notes_on_the_results": {"notes": ["Through its 3 C, each Zr shares edges with 3 Zr, and corners with 9 Zr (Zr–C–Zr 94 to 180°). That count leaves out In and Sb.", "The formation energy is relative to ω-Zr (lower in r²SCAN than its usual form), tetragonal In, graphite and rhombohedral Sb.", "No lower state came from starting with parallel or opposed spins."]}, "run_times": {"relaxation_and_ground_state": ["The learned potential PET-MAD, first guess at the structure, which DFT may not use (8 atoms): 13 s on 4 vCPUs (AMD EPYC).", "r²SCAN single point, 8 runs: from 7 s (8 atoms, 300 k-points, light settings) to 36 s (16 atoms, 200 k-points, spin-polarised, light settings) on 4 vCPUs (AMD EPYC), summing to 1.9 min.", "r²SCAN single point, 2 runs (16 atoms, spin-polarised, light settings): 19 s (200 k-points) and 22 s (150 k-points) on 16 vCPUs (AMD EPYC).", "r²SCAN relaxation (8 atoms, 363 k-points, 5 steps): 16 s on 4 vCPUs (AMD EPYC).", "r²SCAN single point with band energies (8 atoms, 432 k-points, bands at 144 k-points): 31 s on 4 vCPUs (AMD EPYC).", "r²SCAN single point with density of states (8 atoms, 162 k-points, 1,296-point k-mesh for the density of states): 16 s on 4 vCPUs (AMD EPYC).", "r²SCAN+SOC single point with density of states (8 atoms, 162 k-points, 1,296-point k-mesh for the density of states): 27 s on 16 vCPUs (AMD EPYC).", "Together these used 31 vCPU-minutes."]}}